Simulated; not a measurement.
{"formula": "MoMnRh6", "space_group": "P4/mmm", "property": "altermagnetism and spin splitting", "method": {"name": "r²SCAN", "program": "dft", "known_error": "Its classing of a given order agreed with a second analysis for all 137 antiferromagnets in our tests, so it is as sure as the calculated order and structure."}, "notes": ["These values belong to the calculated collinear order, which may well not be the real one, and another order would have others.", "The remaining notes are on the crystal's structure and ground state.", "r²SCAN can give a metal moments that are too large, or that the real one lacks, and can choose the wrong order."], "caution": "The crystal's structure or ground state is in some doubt; see the notes after the results.", "structure": {"cell": {"a": 5.398, "c": 3.815}, "sites": [["Mo", "1a", 0, 0, 0], ["Mn", "1c", 0.5, 0.5, 0], ["Rh", "2f", 0, 0.5, 0], ["Rh", "4k", 0.2472, 0.2472, 0.5]], "relaxed_in": "r²SCAN", "starting_structure": "a calculated one from the Alexandria database"}, "values": {"is_altermagnet": false, "largest_spin_moment_within_a_sphere_μB": 3.87}, "ground_state": {"method": "r²SCAN", "program": "dft", "energy_above_hull_meV_per_atom": 0, "magnetic_order": "antiferromagnetic"}, "notes_on_the_results": {"notes": ["In the calculated order, spins are opposed in half of the Mn–Mn pairs at 3.82 Å and in none at 5.40 Å. The real crystal's pattern can be another.", "It isn't an altermagnet, since a translation takes one spin's atoms to the other's, which makes the two spins' bands the same at every k-point. None of the orders that were searched is one.", "The remaining notes are on the crystal's structure and ground state.", "A non-collinear magnetic order, of which none was calculated, is likely to be lower."]}}